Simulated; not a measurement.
{"formula": "Zn2NiSeO6", "space_group": "C2/c", "property": "refractive index and optical absorption", "method": {"name": "r²SCAN+U by independent particles, moved to HSE06's gap, without excitons, local fields, phonons or spin–orbit coupling", "program": "dft", "known_error": "We have no test on magnets, and in our tests on 54 other crystals with direct gaps over 1.2 eV, it missed the refractive index measured below the gap by 3% on average."}, "notes": ["In a magnet one shift for all transitions is crude, and those within an ion's own shell, which colour many such crystals, are missing.", "The onsets share the error of HSE06's gap. In our tests on 44 magnetic insulators of 3d metals, HSE06 missed the measured gap, mostly an edge of absorption, by 0.7 eV on average, and was usually too wide.", "The remaining notes are on the crystal's structure and ground state.", "In our tests on oxides of divalent Mn or Ni, the gap in r²SCAN with a U was mostly too narrow, by up to 1.8 eV.", "r²SCAN+U can choose the wrong magnetic order, or give one to a crystal that really has none."], "caution": "The crystal's structure or ground state is in some doubt; see the notes after the results.", "values": {"refractive_index_at_long_wavelengths": 2.0, "electronic_permittivity": 4.0, "refractive_index_at_589_nm": 2.05, "refractive_index_at_589_nm_by_polarisation": {"along a": 2.03, "along b": 2.07, "perpendicular to the ab plane": 2.07}, "birefringence_at_long_wavelengths": 0.042, "birefringence_at_589_nm": 0.04, "abbe_number": null, "onset_of_direct_absorption_at_1_per_μm_eV": 3.4, "onset_above_band_gap_eV": 0.84, "onset_of_direct_absorption_at_10_per_μm_eV": 4.08, "direct_absorption_at_589_nm_per_μm": 0, "efficiency_of_an_ideal_solar_cell_0.5_μm_thick_by_direct_absorption_percent": 2.3}, "structure": {"cell": {"a": 9.399, "b": 8.744, "c": 5.152, "beta": 96.38}, "sites": [["Zn", "8f", 0.1832, 0.0987, 0.2902], ["Ni", "4e", 0, 0.4155, 0.25], ["Se", "4e", 0, 0.76, 0.25], ["O", "8f", 0.1024, 0.2556, 0.061], ["O", "8f", 0.1089, 0.3994, 0.6245], ["O", "8f", 0.1202, 0.1017, 0.6419]], "relaxed_in": "r²SCAN+U (U = 2.4 eV on Ni)", "starting_structure": "a calculated one from the Alexandria database"}, "ground_state": {"method": "r²SCAN+U", "program": "dft", "energy_above_hull_meV_per_atom": 35, "magnetic_order": "ferromagnetic", "kind_of_order_is_decided_in_this_method": false}, "notes_on_the_results": {"notes": ["Every transition is moved up by 1.17 eV, which makes the least direct gap 2.74 eV, as in HSE06. The band gap in HSE06 is 2.56 eV, and without phonons nothing is absorbed between the two.", "The transition across r²SCAN+U's least direct gap, at Γ, is weak: its Kane energy 2|p|²/m is 0.11 eV, as a mean over polarisations. The first transition at that point whose mean Kane energy is 1 eV or more lies 0.77 eV higher.", "Direct absorption that is under 1 per μm, but can still matter in a thick piece, begins at the least direct gap of 2.74 eV.", "Some polarisation reaches 1 per μm at 3.31 eV, and at 3.50 eV all of them do, a spread of 0.19 eV. The first polarisation lies at 18° from c and the last at 37° from c, 55° apart.", "Up to 10 eV, the mean ε₂, smoothed, has peaks of 2.1 at 6.2 eV, 2.2 at 6.8 eV and 2.9 at 8.4 eV.", "The mean index rises by 0.0464 from 656 to 486 nm, for an Abbe number of 22.7, which doesn't count, since the crystal absorbs at or near those wavelengths.", "Sunlight (AM1.5G) offers 5.5 mA/cm² above the band gap of 2.56 eV, of which a film 500 nm thick on a mirror, with no reflection at its front, absorbs 1.1 by direct transitions. With only the radiative loss of a perfect absorber with that gap, a film's efficiency would be 2.3%.", "The remaining notes are on the crystal's structure and ground state.", "The magnetic order is undecided, since the lowest states are too close to rank with confidence.", "The gap depends on the order: in r²SCAN+U and on the same k-points, another state, with opposed spins and no net moment, has a gap that is 0.14 eV wider."]}, "run_times": {"this_property": ["HSE06 single point (20 atoms, 32 k-points, spin-polarised): 41 s on 16 vCPUs (AMD EPYC).", "r²SCAN+U single point with independent-particle optics, 2 runs (20 atoms, 224 k-points, spin-polarised): 55 s (1 k-point for the optics, 37 empty bands) and 17 min (61 empty bands) on 16 vCPUs (AMD EPYC).", "Together these used 5.0 vCPU-hours."]}}